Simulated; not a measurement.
{"formula": "BiVO2(SeO3)2", "space_group": "P2_1/c", "property": "a calculation that gave no result", "of": "relaxed structure and ground state", "method": {"name": "PBE", "program": "VASP 6.6.1", "in_general": "The crystal is relaxed with density functional theory in VASP, a plane-wave PAW code, using PBE, a GGA functional, with spin. DFT starts from a learned potential's guess (PET-MAD or PET-OMat) where that lies near the starting structure, and from the starting structure too where the guess goes far. A few collinear magnetic orders are tried wherever a moment survives, and the relaxation keeps the starting symmetry unless such an order lowers it. All this is at 0 K, for perfectly ordered crystals, without zero-point energy, spin–orbit coupling, a Hubbard U or long-range dispersion forces. VASP gives the energies, forces and stresses, and our own optimiser moves the atoms and the cell, with the stress corrected for the finite cutoff."}, "notes": ["Its times may leave out other runs that it had begun."], "structure": {"relaxed_in": null, "starting_structure": "a measured one from the Crystallography Open Database", "before_relaxation": {"space_group": "P2_1/c", "cell": {"a": 6.782, "b": 7.176, "c": 27.047, "beta": 90.3}, "sites": [["Bi", "4e", 0.0743, 0.2338, 0.289], ["Bi", "4e", 0.3823, 0.7316, 0.3182], ["V", "4e", 0.3599, 0.0396, 0.5529], ["V", "4e", 0.387, 0.5223, 0.5569], ["Se", "4e", 0.0298, 0.249, 0.4252], ["Se", "4e", 0.1079, 0.2353, 0.1683], ["Se", "4e", 0.2087, 0.7496, 0.9566], ["Se", "4e", 0.4562, 0.7366, 0.1801], ["O", "4e", 0.0179, 0.5936, 0.8022], ["O", "4e", 0.0274, 0.5639, 0.3044], ["O", "4e", 0.0385, 0.7354, 0.1347], ["O", "4e", 0.0947, 0.5642, 0.0505], ["O", "4e", 0.1004, 0.5615, 0.5552], ["O", "4e", 0.209, 0.747, 0.3954], ["O", "4e", 0.2946, 0.2479, 0.0342], ["O", "4e", 0.3042, 0.2288, 0.2076], ["O", "4e", 0.3075, 0.7336, 0.2304], ["O", "4e", 0.3613, 0.5626, 0.4719], ["O", "4e", 0.3646, 0.5622, 0.9705], ["O", "4e", 0.3732, 0.0655, 0.3074], ["O", "4e", 0.3741, 0.0946, 0.8054], ["O", "4e", 0.3984, 0.0696, 0.612], ["O", "4e", 0.4186, 0.0487, 0.114], ["O", "4e", 0.4385, 0.7485, 0.5601]]}}, "notes_on_the_results": {"notes": ["It was stopped before it finished."]}, "run_times": {"this_calculation": ["The learned potential PET-OMat, first guess at the structure, which DFT may not use (96 atoms): 28 s on 4 vCPUs (Intel Xeon).", "VASP, PBE single point, 2 runs (96 atoms, 9 k-points, spin-polarised, light settings): 25 to 33 min each on 32 vCPUs (AMD EPYC).", "The learned potential PET-OMat, finite-difference Hessian to precondition DFT's relaxation, 5 runs (96 atoms): 50 to 59 s each on 4 vCPUs (AMD EPYC), summing to 4.5 min.", "VASP, PBE relaxation, 5 runs (96 atoms): from 1.8 h (9 k-points, 6 steps) to 4.0 h (9 k-points, 13 steps) on 32 vCPUs (AMD EPYC), summing to 14 h.", "VASP, PBE single point with band energies, unfinished, 2 runs (96 atoms): 10 h (12 k-points) and 10 h (18 k-points) on 32 vCPUs (AMD EPYC).", "Together these used 1113 vCPU-hours."]}}